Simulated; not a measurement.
{"property": "adsorption energy", "adsorbate": "Cl", "adsorbate_name": "chlorine atom", "adsorbate_formula": "Cl", "surface": "TiN(111), with a full layer of O in the places of the next N", "series": ["Adsorption of single atoms on TiN(111), with a full layer of O in the places of the next N, changing the element", "Adsorption of Cl on TiN(111), changing how the surface is ended"], "definition": "The energy of the slab with one adsorbate, less those of the relaxed clean slab and the free adsorbate, so that a negative one means binding. It has no zero-point, thermal or spin–orbit term.", "method": "Plane-wave PAW DFT, with a dipole correction and Gaussian smearing of 0.2 eV, extrapolated to none. r²SCAN+rVV10 relaxed the slabs at a cutoff of 570 eV with a shifted 2×2 mesh, and their energies are single points with a shifted 3×3 mesh. rev-vdW-DF2, vdW-DF2 and RPBE each relaxed the lowest structure and its references again, with no search of its own (so a looser form may be lower in it) and with the slab scaled to its own lattice, at 510 eV (570 for vdW-DF2). The free adsorbate is in a box, at Γ with 0.01 eV of smearing. The DFT code's cutoffs are the middle of a smooth edge, and its single points have its search for lower electronic states. The slab's runs have no spin, and that with the adsorbate was tested for a magnetic state.", "slab": "The slab was cut from the bulk crystal, with 7 atomic layers, of which 4 are Ti. The lowest 3 are held at the bulk's places. A held layer of O covers its back. Its cell has 48 Ti, 36 N and 24 O, and one adsorbate on one side, which is 1.08 per nm².", "search": "The learned potential PET-MAD with D3 and another learned potential proposed poses from 128 starts and 8 further moves. DFT took a few steps in 5 trials, and went on to relax 1. The search didn't look for reactions with the surface or for sites beneath it, which may lie lower. Starts were put in contact, so a barrier may lie between the gas and a structure here.", "known_errors": "This sort of face wasn't checked against measurements. On others r²SCAN+rVV10 mostly bound small adsorbates too strongly, with mean errors of 23% for atoms, radicals and CO on bare metals, 31% for other molecules there and 41% on bare conducting compounds. Against the RPA on its own structures, on Cu, Ru, Mo and TiN, r²SCAN+rVV10 bound molecules more strongly by 0.42 eV on average (44%, in 38 cases), and atoms and radicals by 0.45 eV (12%, in 17). rev-vdW-DF2 did so by 21% and 13%. In 70 random cases, two searches that were at least as thorough as this one differed by over 0.05 eV in five (by up to 1.2 eV, or about 50%), and in a sixth only one of them found a minimum with the molecule whole. So a lower structure is missed in a few per cent or more. In 25 cases, 1.3 to 2 times the area moved the energy by 0.02 eV on average (1%), and 0.19 at most. On ten metallic faces two more held layers moved CO's and O's energies by 0.06 eV on average (2%), and by 0.13 at most.", "notes": ["The full, ordered layer is an idealised ending."], "adsorption_energy_eV": {"r²SCAN+rVV10": -3.53, "rev-vdW-DF2": -3.36, "vdW-DF2": -3.91, "RPBE": -3.37}, "the_same_from_half_of_Cl2_eV": {"r²SCAN+rVV10": -2.22, "rev-vdW-DF2": -1.94, "vdW-DF2": -2.78, "RPBE": -2.07}, "in_r²SCAN+rVV10": {"geometry": {"about": "A bond here is a distance within 0.4 Å of the sum of two covalent radii, or 0.3 Å with H.", "binding": "It is bonded to 1 Ti of the surface. Within the slab 3 Ti–N bonds opened.", "bonds_to_the_surface": {"adsorbate Cl to surface Ti (which had 3 N and 3 O among its neighbours)": {"ang": [2.19], "bond_index_ICOBI": [1.05]}}, "height_of_its_lowest_Cl_over_the_outermost_O_ang": 2.92, "largest_move_in_the_slab_but_for_H_ang": {"Ti": 1.68}, "shortest_distance_to_its_periodic_images_ang": 10.35}, "parts_of_the_energy_eV": {"straining_the_slab": 1.65, "joining_the_two_in_those_shapes": -5.18}, "rVV10's_term_within_the_whole_eV": 0.0, "bader_charges_e": {"net_on_the_adsorbate's_atoms": -0.54, "at_its_closest_bonds_before_and_after": {"surface Ti (which had 3 N and 3 O among its neighbours)": [2.09, 2.2]}}, "work_function_clean_and_covered_eV": [5.64, 5.59], "d_band_centre_of_the_clean_site_from_the_fermi_level_eV": {"Ti": 0.69}, "moments_muB": {"free_adsorbate": 1.0, "clean_slab": 0.0, "slab_with_the_adsorbate": 0.0, "of_which_on_the_adsorbate_by_hirshfeld": 0.0}, "vibrations": {"about": "Harmonic and unscaled. The slab is fixed but for atoms bonded to the adsorbate (unless 6.5 or more times as heavy as their partner), so some modes are partly the slab's. The zero-point change is with all of it fixed. The adsorbed list has only modes with over 12% of their kinetic energy on the adsorbate. Modes against the surface are rough, and those under 100 cm⁻¹ aren't listed.", "adsorbed_per_cm": [498], "change_of_zero_point_energy_on_adsorption_eV": 0.03}, "structure": {"about": "In Å, from the slab's nearest atom, with z along the outward normal.", "cell_ang": [[10.347, 0.0, 0.0], [-5.174, 8.961, 0.0], [0.0, 0.0, 26.0]], "adsorbate": ["Cl 0.00 0.00 2.19"], "nearest_atoms_of_the_slab": ["Ti 0.00 0.00 0.00", "O -0.86 -1.49 -0.63", "O -0.86 1.49 -0.63", "O 1.72 0.00 -0.63", "O -3.45 0.00 -0.75", "O 1.72 -2.99 -0.75", "O 1.72 2.99 -0.75", "Ti -2.54 1.46 -1.76", "Ti -2.55 -1.45 -1.77", "Ti 0.02 -2.93 -1.77", "N 0.89 1.54 -2.97", "N -1.78 0.00 -2.97", "N 0.89 -1.55 -2.97"]}}, "as_the_other_functionals_relaxed_it": {"rev-vdW-DF2": {"lattice_longer_by_percent": 0.1, "bond_from_its_Cl_to_Ti_ang": 2.2}, "vdW-DF2": {"lattice_longer_by_percent": 2.5, "bond_from_its_Cl_to_Ti_ang": 2.23}, "RPBE": {"lattice_longer_by_percent": 1.2, "bond_from_its_Cl_to_Ti_ang": 2.22}}, "orbital_levels_from_the_vacuum_eV": {"about": "An empty level within 1.2 eV of the vacuum is left out.", "r²SCAN+rVV10": {"free_adsorbate": {"highest_filled": -8.41, "lowest_empty": -7.13}}}, "runs_below": "They are those on the slab with its adsorbate, and any that ran out of memory. The references' had like inputs, and are left out with their warnings. The first steps were stopped after six on purpose, which the DFT code can call a failure.", "run_times": ["relaxations with a learned potential, and not DFT (109 atoms): 8 s on one shared H100.", "search for poses with the learned potential PET-MAD-S 1.6.0 and D3 (109 atoms): 572 s on 16 vCPUs (AMD EPYC).", "r²SCAN+rVV10 first steps from several poses in the DFT code, 2 runs (109 atoms): 504 to 1,025 s each on 8 vCPUs (AMD EPYC).", "r²SCAN+rVV10 relaxation (109 atoms): 139 s on 8 vCPUs (AMD EPYC).", "r²SCAN+rVV10 forces at displaced structures, for vibrations, in the DFT code (109 atoms): 754 s on 8 vCPUs (AMD EPYC).", "r²SCAN+rVV10 single point (109 atoms): 613 s on 16 vCPUs (AMD EPYC).", "rev-vdW-DF2 relaxation (109 atoms): 114 s on 8 vCPUs (AMD EPYC).", "rev-vdW-DF2 single point (109 atoms): 93 s on 8 vCPUs (AMD EPYC).", "vdW-DF2 relaxation (109 atoms): 293 s on 8 vCPUs (AMD EPYC).", "vdW-DF2 single point (109 atoms): 142 s on 8 vCPUs (AMD EPYC).", "RPBE relaxation (109 atoms): 118 s on 8 vCPUs (AMD EPYC).", "RPBE single point (109 atoms): 99 s on 8 vCPUs (AMD EPYC)."]}